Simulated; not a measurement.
{"formula": "Mg2CuIn8", "space_group": "P4/mmm", "property": "plasma frequency and Fermi velocity", "method": {"name": "r²SCAN", "program": "The DFT code and BoltzTraP2 26.3.1", "known_error": "In our tests on 28 metals, its plasma frequencies missed the measured ones by 13% in the median and were mostly too high, most of all in the magnets Fe and FeSn, at 1.7 and 2.6 times the measured."}, "notes": ["BoltzTraP2 interpolated the bands from 1320 irreducible k-points. The sums over the Fermi surface are at 300 K, without spin–orbit coupling. The plasma frequency is Drude's, unscreened. All electrons are taken to have one mean free path λ, which isn't calculated. Correlations that make electrons heavier are left out."], "structure": {"cell": {"a": 4.518, "c": 12.605}, "sites": [["Mg", "2g", 0, 0, 0.3156], ["Cu", "1a", 0, 0, 0], ["In", "2e", 0, 0.5, 0.5], ["In", "2h", 0.5, 0.5, 0.3067], ["In", "4i", 0, 0.5, 0.126]], "relaxed_in": "r²SCAN", "starting_structure": "a calculated one from the Alexandria database"}, "values": {"plasma_frequency_eV": 7.66, "rms_fermi_velocity_1e5_m_per_s": 11.5, "resistivity_times_mean_free_path_1e-16_ohm_m2": 10.1, "lowest_plasma_frequency_eV": 7.59, "highest_plasma_frequency_eV": 7.69, "resistivity_times_mean_free_path_along_best_axis_1e-16_ohm_m2": 10.0, "resistivity_times_mean_free_path_along_worst_axis_1e-16_ohm_m2": 10.3}, "ground_state": {"method": "r²SCAN", "program": "dft", "energy_above_hull_meV_per_atom": 44, "magnetic_order": "none"}, "notes_on_the_results": {"notes": ["The plasma frequency is 7.69 eV in the ab plane and 7.59 along c, with a root mean square of 7.66. On their own k-mesh, these sums have 0.40 states per eV and atom at the Fermi level.", "The resistivity times λ is 10.0 × 10⁻¹⁶ Ω m² in the ab plane and 10.3 along c, with a harmonic mean of 10.1."]}, "run_times": {"this_property": ["r²SCAN single point with band energies (11 atoms, 196 k-points, bands at 42 k-points): 12 s on 4 vCPUs (AMD EPYC).", "r²SCAN single point with band energies, 8 runs (11 atoms, 196 k-points): from 10 s (bands at 98 k-points) to 38 s (bands at 1,320 k-points) on 16 vCPUs (AMD EPYC), summing to 2.5 min.", "BoltzTraP2, band interpolation and Boltzmann transport, 5 runs (11 atoms, 10 bands): from 25 s (42 irreducible k-points) to 40 s (1,320 irreducible k-points) on 4 vCPUs (AMD EPYC), summing to 2.5 min.", "Together these used 51 vCPU-minutes."]}}